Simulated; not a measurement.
{"formula": "Zn(IO3)(OH)", "space_group": "Cc", "property": "refractive index and optical absorption", "method": {"name": "r²SCAN+rVV10 by independent particles, moved to HSE06's gap, without excitons, local fields, phonons or spin–orbit coupling", "program": "dft", "known_error": "In our tests on 54 crystals with direct gaps over 1.2 eV, it missed the refractive index measured below the gap by 3% on average, while Abbe numbers were about a quarter too high, and absorption near the edge was often only half the measured."}, "notes": ["Local fields would lower the index and the absorption most for light polarised perpendicular to its layers. In our tests on four layered semiconductors, that index less the one within the layers was 0.2 to 0.6 too high, so a large birefringence may be half the real one, and a small one many times too small or of the wrong sign. If p, d or f levels of I form a band edge, spin–orbit coupling mixes them, which can brighten a weak or forbidden transition, though not one that parity forbids, and can shrink the spread between polarisations.", "Coordinates of k are in the reciprocal axes of the conventional cell.", "The remaining notes are on the crystal's structure and ground state.", "The gap in r²SCAN+rVV10 is typically 20 to 30% too narrow, by our tests."], "caution": "Some of these results are doubtful; see the notes after them.", "structure": {"cell": {"a": 5.522, "b": 11.221, "c": 6.261, "beta": 96.69}, "sites": [["Zn", "4a", 0, 0.0451, 0], ["H", "4a", 0.2035, 0.4356, 0.7538], ["I", "4a", 0.3845, 0.1808, 0.7186], ["O", "4a", 0.1517, 0.343, 0.406], ["O", "4a", 0.1518, 0.1927, 0.9026], ["O", "4a", 0.3267, 0.0278, 0.6291], ["O", "4a", 0.3799, 0.4301, 0.7813]], "relaxed_in": "r²SCAN+rVV10", "starting_structure": "a calculated one from the Materials Project"}, "values": {"refractive_index_at_long_wavelengths": 1.86, "electronic_permittivity": 3.46, "refractive_index_at_589_nm": 1.9, "refractive_index_at_589_nm_by_polarisation": {"at 12° from c": 1.85, "along b": 1.9, "at 19° from a": 1.96}, "birefringence_at_long_wavelengths": 0.102, "birefringence_at_589_nm": 0.111, "abbe_number": 29, "onset_of_direct_absorption_at_1_per_μm_eV": 5.22, "onset_above_band_gap_eV": 0.25, "onset_of_direct_absorption_at_10_per_μm_eV": 5.36, "direct_absorption_at_589_nm_per_μm": 0, "efficiency_of_an_ideal_solar_cell_0.5_μm_thick_by_direct_absorption_percent": 0.0}, "ground_state": {"method": "r²SCAN+rVV10", "program": "dft", "energy_above_hull_meV_per_atom": 56, "magnetic_order": "none"}, "notes_on_the_results": {"notes": ["Every transition is moved up by 1.07 eV, which makes the least direct gap 5.21 eV, as in HSE06. The band gap in HSE06 is 4.97 eV, and without phonons nothing is absorbed between the two.", "The transition across r²SCAN+rVV10's least direct gap, at a point near k = (0, 0.5, 0), is weak: its Kane energy 2|p|²/m is 0.40 eV, as a mean over polarisations. The first transition at that point whose mean Kane energy is 1 eV or more lies 0.67 eV higher.", "Some polarisation reaches 1 per μm at 5.21 eV, and at 5.30 eV all of them do, a spread of 0.08 eV. The first polarisation lies along a and the last perpendicular to the ab plane, 87° apart.", "Up to 12 eV, the mean ε₂, smoothed, has a peak of 5.4 at 6.4 eV.", "Spin–orbit coupling, which is left out, narrows the least direct gap by 0.13 eV, and may move the onsets by as much.", "The onsets share the error of HSE06's gap. In our tests on crystals other than halides to which it gave 4 to 6 eV, HSE06 missed 14 measured band gaps by 0.4 eV on average, nearly always too narrow, and 28 edges of absorption by as much, either way.", "The remaining notes are on the crystal's structure and ground state.", "Another structure of this formula, in space group Cc too but with its atoms arranged differently, lies 6 meV per atom below the crystal."]}, "run_times": {"this_property": ["HSE06 single point with band energies (14 atoms, 36 k-points, bands at 6 k-points): 29 s on 16 vCPUs (AMD EPYC).", "r²SCAN+rVV10 single point with independent-particle optics, 2 runs (14 atoms, 90 k-points): 45 s (1 k-point for the optics, 25 empty bands) and 3.9 min (42 empty bands) on 4 vCPUs (AMD EPYC).", "Together these used 26 vCPU-minutes."]}}